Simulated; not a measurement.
{"formula": "Mn2P2O7", "space_group": "C2/m", "property": "relaxed structure and ground state", "method": {"name": "BLYP", "program": "dft", "in_general": "The crystal is relaxed with density functional theory in a plane-wave PAW code, using BLYP, a GGA functional, with spin. DFT starts from a learned potential's guess (PET-MAD or PET-OMat) where that lies near the starting structure, and from the starting structure too where the guess goes far. A few collinear magnetic orders are tried wherever a moment survives, and the relaxation keeps the starting symmetry unless such an order lowers it. All this is at 0 K, for perfectly ordered crystals, without zero-point energy, spin–orbit coupling, a Hubbard U or long-range dispersion forces."}, "values": {"volume_Å3_per_atom": 12.13, "density_g_per_cm3": 3.53, "formation_energy_eV_per_atom": -2.004, "band_gap_eV": 2.36, "least_direct_gap_eV": 2.36, "magnetic_order": "antiferromagnetic", "net_spin_moment_μB_per_formula_unit": 0.0, "largest_atomic_spin_moment_μB": 4.16}, "structure": {"cell": {"a": 6.793, "b": 8.698, "c": 4.648, "beta": 103.73}, "sites": [["Mn", "4g", 0, 0.3103, 0], ["P", "4i", 0.2128, 0, 0.4071], ["O", "2c", 0, 0, 0.5], ["O", "4i", 0.3727, 0, 0.705], ["O", "8j", 0.2203, 0.147, 0.2246]], "relaxed_in": "BLYP", "starting_structure": "a calculated one from the Materials Project", "before_relaxation": {"space_group": "C2/m", "cell": {"a": 6.617, "b": 8.546, "c": 4.537, "beta": 102.53}, "sites": [["Mn", "4g", 0, 0.3089, 0], ["P", "4i", 0.2167, 0, 0.4089], ["O", "2c", 0, 0, 0.5], ["O", "4i", 0.3733, 0, 0.7079], ["O", "8j", 0.2259, 0.1477, 0.2252]]}}, "notes_on_the_results": {"notes": ["Relaxed Mn₂P₂O₇: space group C2/m, 11 atoms in the primitive cell, 12.13 Å³ per atom, 3.53 g/cm³", "Neighbours: Mn has 6 O (2 at 2.15, 2 at 2.19 and 2 at 2.40 Å). P has 4 O (3 at 1.54 and 1 at 1.60 Å). O1 has 2 P at 1.60 Å (180° apart). O2 has 1 P at 1.54 Å and 2 Mn at 2.19 Å. O3 has 1 P at 1.54 Å and 2 Mn at 2.15 and 2.40 Å. The shortest Mn–Mn distance is 3.30 Å.", "Formation energy: −2.004 eV per atom, from α-Mn (space group I-43m, taken as ferrimagnetic, unlike the real metal), black P (space group Cmce; measured enthalpies start from red P or else from white P, which lies higher) and O₂ molecules.", "Magnetism: antiferromagnetic, with no net moment. Spins are opposed in all of the Mn–Mn pairs at 3.30 Å and in all at 3.55 Å. The moments within atomic spheres, whose radii are about 0.4 of each atom's shortest bond and so grow with it, are Mn ±4.16 μB.", "This is the lowest state found from 12 collinear starts. On the structure relaxed from parallel spins, rougher runs with fewer k-points give the states these energies in meV per Mn, by the share of Mn–Mn pairs that are opposed: this order (all at 3.32 Å, all at 3.55 Å and all at 4.65 Å), −15.6; all at 3.32 Å, none at 3.55 Å and none at 4.65 Å, −12.7; all at 3.32 Å, all at 3.55 Å and none at 4.65 Å, −12.6; all at 3.32 Å, half at 3.55 Å and none at 4.65 Å, −9.9; parallel, 0. With each relaxed and with the full k-points, this state lies 16.0 meV per Mn below parallel spins. The list leaves out further states, from −9.7 up.", "Band gap (BLYP): 2.36 eV, direct. That is in the zone of the magnetic cell, which is twice as large as the crystal's primitive cell and folds its bands."]}, "run_times": {"this_calculation": ["BLYP single point, 15 runs (spin-polarised): from 5 s (11 atoms, 48 k-points, light settings) to 21 s (11 atoms, 288 k-points) on 4 vCPUs (Intel Xeon), summing to 2.4 min.", "BLYP single point (22 atoms, 144 k-points, spin-polarised): 7 s on 16 vCPUs (AMD EPYC).", "BLYP relaxation (11 atoms, 80 k-points, spin-polarised, 7 steps): 18 s on 4 vCPUs (Intel Xeon).", "BLYP relaxation (22 atoms, 144 k-points, spin-polarised, 5 steps): 19 s on 16 vCPUs (Intel Xeon).", "BLYP single point with band energies, 2 runs (22 atoms, 144 k-points, spin-polarised): 15 s (bands at 74 k-points) and 24 s (bands at 5 k-points) on 16 vCPUs.", "Together these used 28 vCPU-minutes."]}}